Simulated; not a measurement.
{"formula": "TiNbRh2", "space_group": "P4/mmm", "property": "relaxed structure and formation energy", "method": {"name": "r²SCAN", "program": "dft", "known_error": "On alloys and other crystals with few anions or none in our tests, it missed measured formation enthalpies by 0.05 eV per atom and volumes by 1.5% on average. Its competing phases and elements may have used one too. Put on one zero, their energies agreed within 0.13 meV per atom in nine of ten, but about one magnetic run in fifty ended in another state."}, "notes": ["A learned potential took the relaxation's first steps, and DFT finished it. No distortion of lower symmetry was looked for, except any that an order of spins or orbitals brings, so the crystal may be unstable against one.", "The hull is built from a list of measured and predicted phases of these elements, in the same method. Most of those were relaxed by a learned potential and then loosely by DFT, which in a few left the potential's cell as it was.", "In our tests the cohesive energies of 22 transition metals missed by 0.4 eV per atom on average, and a compound carries its elements' errors in proportion.", "The states at the Fermi level are averaged over about 0.1 eV.", "The formation energy is relative to ω-Ti (lower in r²SCAN than its usual form), bcc Nb and fcc Rh.", "Our list of phases has no other structure of this formula, so none was compared."], "structure": {"cell": {"a": 2.924, "c": 7.11}, "sites": [["Ti", "1a", 0, 0, 0], ["Nb", "1b", 0, 0, 0.5], ["Rh", "2h", 0.5, 0.5, 0.2208]], "relaxed_in": "r²SCAN", "before_relaxation": {"source": "a calculated one from the Open Quantum Materials Database", "space_group": "P4/mmm", "cell": {"a": 2.927, "c": 7.173}, "sites": [["Ti", "1a", 0, 0, 0], ["Nb", "1b", 0, 0, 0.5], ["Rh", "2h", 0.5, 0.5, 0.223]]}}, "values": {"formation_energy_eV_per_atom": -0.665, "energy_above_hull_meV_per_atom": 0, "cohesive_energy_eV_per_atom": 6.16, "band_gap_eV": 0.0, "states_at_fermi_level_per_eV_per_atom": 0.4, "unenhanced_sommerfeld_coefficient_mJ_per_K2_per_mol_of_atoms": 0.95, "density_g_per_cm3": 9.47, "volume_Å3_per_atom": 15.2, "magnetic_order": "none", "dimensions_of_bonding": 3, "is_polar": false, "nearest_neighbours_Å": {"Ti–Rh": 2.6, "Nb–Rh": 2.87}, "neighbours": {"Ti": "8 Rh at 2.60 Å and 4 Ti at 2.92 Å [distorted cuboctahedron]", "Nb": "8 Rh at 2.87 Å and 4 Nb at 2.92 Å [cuboctahedron]", "Rh": "4 Ti at 2.60 Å, 4 Nb at 2.87 Å and 4 Rh at 2.92 Å"}, "shortest_distances_of_other_pairs_Å": {"Ti–Nb": 3.56}, "lowest_mixture_of_other_formulas": [{"formula": "Ti3Rh5", "space_group": "Pbam", "share_of_atoms": 0.667, "formation_energy_eV_per_atom": -0.838, "structure_is_from": "the Materials Project"}, {"formula": "Nb3Rh", "space_group": "Pm-3n", "share_of_atoms": 0.333, "formation_energy_eV_per_atom": -0.315, "structure_is_from": "the Materials Project"}], "energy_above_that_mixture_meV_per_atom": -2}, "notes_on_the_results": {"notes": ["The relaxed crystal is itself among the listed phases, one from OQMD.", "No lower state came from starting with parallel or opposed spins. The first, coarse run had moments, which died in the relaxation."]}, "run_times": {"relaxation_and_ground_state": ["The learned potential PET-MAD, first guess at the structure, which DFT may not use (4 atoms): 13 s on 4 vCPUs (AMD EPYC).", "r²SCAN single point, 9 runs: from 5 s (4 atoms, 576 k-points, light settings) to 20 s (8 atoms, 288 k-points, spin-polarised, light settings) on 4 vCPUs (AMD EPYC), summing to 1.7 min.", "r²SCAN relaxation, 2 runs (4 atoms, 600 k-points, spin-polarised, 7 steps): 14 to 16 s each on 4 vCPUs (AMD EPYC).", "r²SCAN relaxation (4 atoms, 3,468 k-points, 5 steps): 9 s on 16 vCPUs (AMD EPYC).", "r²SCAN single point with band energies (4 atoms, 726 k-points, bands at 325 k-points): 15 s on 4 vCPUs (AMD EPYC).", "Together these used 13 vCPU-minutes."]}}